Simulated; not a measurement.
{"formula": "CoNi3Si8", "space_group": "Pm-3m", "property": "electric field gradients and quadrupole couplings", "method": {"name": "r²SCAN", "program": "our DFT code", "known_error": "In our tests on 74 crystals, 83 quadrupole couplings of various elements lay typically 10% from the measured ones, and within 25% four times in five, though small ones can be far off."}, "notes": ["The gradients are for atoms at rest. Vzz is the tensor's principal value of largest size. A coupling is the size of eQVzz/h, for the isotope's tabulated quadrupole moment Q (Stone, IAEA, INDC(NDS)-0833, 2021).", "The gradient at Ni is less sure than the known error says. In our repeats of gradients over 0.3 × 10²¹ V/m² that passed our other checks, our DFT code's and VASP's sizes differed by over a quarter at 17 of 48 sites of Ni and 12 of 44 of Ir, against 4% of all others."], "caution": "Some of these results are doubtful; see the notes after them.", "values": {"sites": {"Co": {"Vzz_1e21_V_per_m2": 0.0}, "Ni": {"Vzz_1e21_V_per_m2": 0.02}, "Si": {"Vzz_1e21_V_per_m2": -1.11, "asymmetry": 0.0}}}, "structure": {"cell": {"a": 5.351}, "sites": [["Co", "1a", 0, 0, 0], ["Ni", "3c", 0, 0.5, 0.5], ["Si", "8g", 0.2481, 0.2481, 0.2481]], "relaxed_in": "r²SCAN", "starting_structure": "an ordered model of a disordered alloy, made by putting other elements into a structure from the Materials Project or the Crystallography Open Database and relaxing it with the learned potential PET-OMat"}, "ground_state": {"method": "r²SCAN", "program": "our DFT code", "energy_above_hull_meV_per_atom": 0, "magnetic_order": "none"}, "notes_on_the_results": {"notes": ["At Ni, a coarser mesh of k-points changes the gradient by 95%.", "Among the atoms of Ni, Vzz lies along 3 different directions.", "By Löwdin's projections, Ni's d orbitals hold 8.85 electrons, and dxy + dx²−y² − (dxz + dyz)/2 − dz² is −0.01, with z along the axis of Vzz. These counts move charge from anions to cations, so they compare only between sites with like neighbours, and to about 0.03 electron. A positive imbalance makes Vzz more positive, but uneven p orbitals, which aren't counted, often outweigh it.", "At Si, a coarser mesh of k-points may change the gradient by up to a quarter, or by 0.04 × 10²¹ V/m² where it is small.", "At Ni the asymmetry comes out as 0.00, with Vzz along ⟨100⟩, and 61Ni's coupling and highest NQR line as 0.075 and 0.038 MHz. Only Vzz is given as a value, and it shows only that the gradient is near zero, since in a metal so small a one may be mostly the k-mesh's noise."]}, "run_times": {"this_property": ["Our DFT code, r²SCAN single point with electric field gradients, 2 runs (12 atoms): 10 s (9×9×9 k-mesh) and 12 s (1,372 k-points) on 4 vCPUs (AMD EPYC).", "Our DFT code, r²SCAN single point (12 atoms, 9×9×9 k-mesh): 12 s on 4 vCPUs (AMD EPYC).", "Together these used 2.3 vCPU-minutes."]}}